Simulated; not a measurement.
{"formula": "CuInHfTe2S", "space_group": "Cmcm", "property": "refractive index and optical absorption", "method": {"name": "r²SCAN by independent particles, moved to HSE06's gap, without excitons, local fields, phonons or spin–orbit coupling", "program": "dft", "known_error": "In our tests on 54 crystals with direct gaps over 1.2 eV, it missed the refractive index measured below the gap by 3% on average, while Abbe numbers were about a quarter too high, and absorption near the edge was often only half the measured."}, "notes": ["The onsets share the error of HSE06's gap. In our tests on nine compounds of Cu with an early transition metal, HSE06 was usually too wide, by 0.3 eV on average, and in two such oxides of Ag it was within 0.25.", "The remaining notes are on the crystal's structure and ground state.", "r²SCAN puts Cu's and Ag's filled d levels too high, so such a compound's gap is typically 0.6 to 1.1 eV too narrow, and can close."], "caution": "Some of these results are doubtful; see the notes after them.", "values": {"refractive_index_at_long_wavelengths": 4.06, "electronic_permittivity": 16.5, "refractive_index_at_589_nm": 4.6, "refractive_index_at_589_nm_by_polarisation": {"along a": 4.07, "along b": 4.39, "along c": 5.27}, "birefringence_at_long_wavelengths": 0.61, "birefringence_at_589_nm": 1.198, "abbe_number": null, "onset_of_direct_absorption_at_1_per_μm_eV": 0.84, "onset_above_band_gap_eV": 0.21, "onset_of_direct_absorption_at_10_per_μm_eV": 0.96, "direct_absorption_at_589_nm_per_μm": 26, "efficiency_of_an_ideal_solar_cell_0.5_μm_thick_by_direct_absorption_percent": 18.0}, "structure": {"cell": {"a": 3.958, "b": 15.112, "c": 10.024}, "sites": [["Cu", "4c", 0, 0.4738, 0.25], ["In", "4c", 0, 0.7195, 0.25], ["Hf", "4a", 0, 0, 0], ["Te", "8f", 0, 0.3645, 0.0514], ["S", "4c", 0, 0.0541, 0.25]], "relaxed_in": "r²SCAN", "starting_structure": "a calculated one from the Open Quantum Materials Database"}, "ground_state": {"method": "r²SCAN", "program": "dft", "energy_above_hull_meV_per_atom": 118, "magnetic_order": "none"}, "notes_on_the_results": {"notes": ["Every transition is moved up by 0.37 eV, which makes the least direct gap 0.63 eV, as in HSE06. That is also its band gap.", "The transition across r²SCAN's least direct gap, at Γ, is forbidden or nearly so: its Kane energy 2|p|²/m is under 0.01 eV. The first transition at that point whose mean Kane energy is 1 eV or more lies 0.25 eV higher.", "Some polarisation reaches 1 per μm at 0.82 eV, and at 0.93 eV all of them do, a spread of 0.11 eV. By axis, it is first reached at 0.82 eV along a, 0.93 eV along b and 0.82 eV along c.", "Up to 8 eV, the mean ε₂, smoothed by 0.1 eV, has peaks of 12 at 1.1 eV, 16 at 2.6 eV and 16 at 3.2 eV.", "Light of 589 nm lies above the direct gap, so the index there is the real part of a complex one, which we haven't tested and which can change fast with the wavelength. The mean index doesn't rise from 656 nm to 486, where it is 4.27 and 4.07, so it has no Abbe number.", "Sunlight (AM1.5G) offers 61.3 mA/cm² above the band gap of 0.63 eV, of which a film 500 nm thick on a mirror, with no reflection at its front, absorbs 54.9. With only the radiative loss of a perfect absorber with that gap, a film's efficiency would be 18.0%. That is as uncertain as the absorption near the edge.", "The shift exceeds the gap that it corrects, so the strength of the absorption near the edge is uncertain. If p, d or f levels of Te form a band edge, spin–orbit coupling mixes them, which can brighten a weak or forbidden transition, though not one that parity forbids, and can shrink the spread between polarisations.", "Spin–orbit coupling, which is left out, narrows the least direct gap by 0.14 eV, and may move the onsets by as much."]}, "run_times": {"this_property": ["HSE06 single point with band energies, 2 runs (12 atoms, 81 k-points): 39 s (bands at 6 k-points) and 43 s (bands at 5 k-points) on 16 vCPUs (AMD EPYC).", "HSE06 single point (12 atoms, 81 k-points): 33 s on 16 vCPUs (AMD EPYC).", "r²SCAN single point with independent-particle optics (12 atoms, 120 k-points, 60-point k-mesh for the optics, 161 bands, k·p interpolation between the k-points): 79 s on 4 vCPUs (AMD EPYC).", "r²SCAN single point with independent-particle optics (12 atoms, 120 k-points, 1 k-point for the optics, 26 empty bands): 31 s on 4 vCPUs (AMD EPYC).", "Together these used 38 vCPU-minutes."]}}